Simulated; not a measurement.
{"formula": "RbCu4F8", "space_group": "C2/m", "property": "relaxed structure and formation energy", "method": {"name": "r²SCAN+U (U = 3 eV on Cu)", "program": "dft", "known_error": "On oxides, oxysalts and halides of mono- and divalent Cu in our tests, each left out of the fit of its elements' energies, it missed measured formation enthalpies by 0.02 eV per atom on average. Its competing phases and elements may have used any of our builds. Put on one zero, their energies agreed within 0.13 meV per atom in nine of ten, but about one magnetic run in fifty ended in another state."}, "notes": ["A learned potential took the relaxation's first steps, and DFT finished it. No distortion of lower symmetry was looked for, except any that an order of spins or orbitals brings, so the crystal may be unstable against one.", "The hull is built from a list of measured and predicted phases of these elements, in the same method. Most of those were relaxed by a learned potential and then loosely by DFT, which in a few left the potential's cell as it was.", "The energies of the metals with a U, and of O₂, F₂ and Cl₂, each have a shift that is fitted to measured formation enthalpies.", "The states at the Fermi level are averaged over about 0.1 eV.", "A label such as Cu1 counts that element's sites, in the structure's order.", "The formation energy is relative to bcc Rb, Cu's fitted energy and F₂'s fitted energy.", "Our list of phases has no other structure of this formula, so none was compared.", "r²SCAN+U can choose the wrong magnetic order, or give one to a crystal that really has none."], "caution": "Some of these results are doubtful; see the notes after them.", "structure": {"cell": {"a": 11.512, "b": 5.935, "c": 7.611, "beta": 118.81}, "sites": [["Rb", "2a", 0, 0, 0], ["Cu", "2c", 0, 0, 0.5], ["Cu", "2d", 0, 0.5, 0.5], ["Cu", "4f", 0.25, 0.25, 0.5], ["F", "4i", 0.2367, 0, 0.6568], ["F", "4i", 0.2605, 0, 0.3381], ["F", "8j", 0.0208, 0.2335, 0.3433]], "relaxed_in": "r²SCAN+U (U = 3 eV on Cu)", "before_relaxation": {"source": "a calculated one from the Alexandria database", "space_group": "C2/m", "cell": {"a": 12.082, "b": 5.979, "c": 7.482, "beta": 119.41}, "sites": [["Rb", "2a", 0, 0, 0], ["Cu", "2c", 0, 0, 0.5], ["Cu", "2d", 0, 0.5, 0.5], ["Cu", "4f", 0.25, 0.25, 0.5], ["F", "4i", 0.2379, 0, 0.6604], ["F", "4i", 0.2562, 0, 0.3303], ["F", "8j", 0.0142, 0.2492, 0.3379]]}}, "values": {"formation_energy_eV_per_atom": -1.915, "energy_above_hull_meV_per_atom": 94, "band_gap_eV": 0.0, "states_at_fermi_level_per_eV_per_atom": 0.82, "unenhanced_sommerfeld_coefficient_mJ_per_K2_per_mol_of_atoms": 1.93, "density_g_per_cm3": 3.58, "volume_Å3_per_atom": 17.53, "magnetic_order": "ferromagnetic", "kind_of_order_is_decided_in_this_method": false, "net_moment_μB_per_formula_unit": 3.0, "dimensions_of_bonding": 3, "is_polar": false, "nearest_neighbours_Å": {"Cu–F": 1.92, "Rb–F": 2.86}, "neighbours": {"Rb": "6 F at 2.86 Å", "Cu1 and Cu3": "6 F (4 at 1.92 to 1.97 and 2 at 2.32 to 2.39 Å) [CuF₆ octahedron, uneven bonds, angles 82 to 98°]", "Cu2": "6 F (4 at 2.06 and 2 at 2.42 Å) [CuF₆ octahedron, uneven bonds, angles 80 to 100°]", "F1": "3 Cu (2 at 1.96 and 1 at 2.39 Å, the nearest two 99° apart)", "F2 and F3": "3 Cu (2 at 1.92 to 2.06 and 1 at 2.32 to 2.42 Å, the nearest two 96 to 98° apart) and 1 Rb at 2.86 Å"}, "shortest_distances_of_other_pairs_Å": {"Cu–Cu": 2.97, "Rb–Cu": 3.8}, "lowest_mixture_of_other_formulas": [{"formula": "CuF2", "space_group": "P2_1/c", "share_of_atoms": 0.577, "formation_energy_eV_per_atom": -1.878, "structure_is_from": "the Materials Project"}, {"formula": "RbCuF3", "space_group": "I4/mcm", "share_of_atoms": 0.385, "formation_energy_eV_per_atom": -2.406, "structure_is_from": "the Materials Project"}, {"formula": "Cu", "share_of_atoms": 0.038}], "energy_above_that_mixture_meV_per_atom": 94}, "notes_on_the_results": {"notes": ["Through its 6 F, each Cu shares edges with 6 Cu. That count leaves out Rb.", "The lowest calculated mixture of competing phases rests on the fitted energy of Cu, with which that metal's compounds are usually off by 0.1 eV for each of its atoms, and seldom by over 0.3. Alloys and other metal-rich compounds of Cu are left out in r²SCAN+U, and one of them might lower the mixture.", "The magnetic order is undecided, since the lowest states are too close to rank with confidence.", "Occupations of the d shells' natural orbitals, out of 1 for each spin, with U = 3 eV on Cu: Cu1, majority 1.00 × 3, 0.99 × 2 and minority 1.00 × 3, 0.99, 0.24; Cu2, majority 1.00 × 4, 0.99 and minority 1.00 × 3, 0.99, 0.70; Cu3, majority 1.00 × 3, 0.99 × 2 and minority 1.00 × 3, 0.99, 0.34.", "The electrons with a U may settle in several states, and this is the lowest that a search found in this cell.", "Any gap is under 0.05 eV. Its Fermi level lies less than 0.1 eV above a gap of about 1.5 eV, with 1 electron between them for every 13 atoms.", "The crystal comes out as a metal with its U, which suits insulators: a U favours moments, and an order of charges or orbitals that would open a gap can be missed."]}, "run_times": {"relaxation_and_ground_state": ["The learned potential PET-MAD, first guess at the structure, which DFT may not use (13 atoms): 15 s on 4 vCPUs (Intel Xeon).", "r²SCAN+U single point, 5 runs (13 atoms): from 15 s (30 k-points, spin-polarised, light settings) to 26 s (45 k-points, spin-polarised) on 4 vCPUs (Intel Xeon), summing to 1.7 min.", "r²SCAN+U single point, 26 runs (spin-polarised): from 11 s (13 atoms, 120 k-points, light settings) to 4.4 min (26 atoms, 240 k-points) on 16 vCPUs, summing to 24 min.", "r²SCAN+U search for the lowest filling of the orbitals, 2 runs (13 atoms, spin-polarised, light settings): 20 s (16 k-points) and 4.2 min (12 k-points) on 4 vCPUs (Intel Xeon).", "r²SCAN+U relaxation (13 atoms, 200 k-points, spin-polarised, 11 steps): 1.7 min on 16 vCPUs (Intel Xeon).", "r²SCAN+U single point with band energies, 2 runs (13 atoms, 480 k-points, spin-polarised): 39 s (bands at 26 k-points) and 96 s (bands at 298 k-points) on 16 vCPUs (Intel Xeon).", "Together these used 7.8 vCPU-hours."]}}